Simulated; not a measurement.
{"material": "amorphous Si₄₈Se₃₂Te₂₀", "family": "selector and phase-change alloys", "design": {"base": "Si", "second": "Se", "second_percent": 32, "third": "Te", "third_percent": 20, "fourth": null, "fourth_percent": 0}, "nominal_atomic_percent": {"Se": 32.0, "Si": 48.0, "Te": 20.0}, "method": "One cell of this glass, which learned potentials quenched from the melt and DFT then relaxed. One cell's values scatter about the glass's. The melts were cooled under a load, which was chosen to bring six trial glasses near their measured densities. So fast a quench leaves more disorder than a real glass has, and the composition may really crystallise or unmix. VASP then calculated the cells in r²SCAN+rVV10 at one k-point, without spin. A cell counts as relaxed if no force is over 0.15 eV/Å. A learned potential proposes how the ions follow a strain or a field, and directions in which it slides are pinned. That can leave one cell's modulus a fifth too high. The moduli are Voigt's averages, an upper bound. Neighbours are counted within 0.4 Å of the sum of their covalent radii but not across four-membered rings, and their means are over the atoms. The mean bond length averages each kind of bond's median. The formation energy is from the elements' crystals and molecules, whose runs had their own cutoff and k-meshes, with no correction. The electrons' responses are plain r²SCAN's. The spectrum is of independent electrons on a finer mesh, with the empty bands raised by HSE06's shift. Tauc's line is fitted where α is 100,000 to 400,000 per cm. The index is at 1550 nm, from that spectrum alone. The index leaves out the defects' absorption, below the Tauc gap or under 0.25 eV in r²SCAN. A nearly gapless cell's index can be a fifth from the others'.", "check_against_measurements": {"summary": "Against measurements on chalcogenide films and glasses, this method's mean error, and its root-mean-square error in a change, were: density 3% low and 4% (32 cases, and 1 with no value); Young's modulus 14% low and 20% (32 cases); index 7% high and 11% (18 cases); dielectric constant κ 4% high and 24% (8 cases, and 2 with no value); Tauc gap 22% low and 29% (27 cases). Over amorphous materials of all sorts, they were 1% high and 2% for 50 bond lengths, and 1% high and 13% for 53 coordination numbers. Between like materials the Tauc gap did no better than predicting no change. There were too few cases to judge dielectric constant κ. No formation energy or thermal conductivity was compared.", "properties": {"density": {"bar": "met", "least_change_taken_as_resolved": "10%"}, "Young's modulus": {"bar": "missed, with an error in a change of 20%, against a bar of 13% and 44% for predicting no change", "least_change_taken_as_resolved": "22%"}, "refractive index": {"bar": "missed, with an error in a change of 11%, against a bar of 3.5% and 22% for predicting no change", "least_change_taken_as_resolved": "13%"}, "mean bond length": {"bar": "missed, with an error in a change of 2.7% among films, against a bar of 2% and 22% for predicting no change", "least_change_taken_as_resolved": "4%"}, "mean coordination number": {"bar": "missed, with an error in a change of 13% (15% among films), against a bar of 10% and 69% for predicting no change", "least_change_taken_as_resolved": "17%"}}, "failed": {"Tauc gap, between like materials": "an error in a change of 29%, against a bar of 9% and 24% for predicting no change"}}, "atoms_in_the_cell": {"Se": 32, "Si": 48, "Te": 20}, "density_g_per_cm3": 3.678, "youngs_modulus_gpa": 24.576, "mean_coordination": 2.94, "mean_bond_length_angstrom": 2.385, "formation_energy_ev_per_atom": -0.134, "static_dielectric_constant": 10.349, "refractive_index": 2.747, "tauc_gap_ev": 1.441, "bulk_modulus_gpa": 16.447, "shear_modulus_gpa": 9.823, "electronic_dielectric_constant": 7.239, "hse06_gap_between_levels_at_gamma_ev": 1.152, "failures": [], "structure_from_the_learned_potential": {"cubic_cell_side_angstrom": 14.299, "positions_angstrom": {"Se": [[2.269, 6.964, 12.247], [14.246, 8.049, 9.7], [13.816, 0.757, 3.476], [7.843, 12.119, 2.052], [6.644, 11.009, 9.51], [5.626, 4.266, 8.616], [6.259, 7.092, 5.584], [9.513, 11.984, 8.005], [8.829, 8.324, 8.079], [6.184, 0.691, 0.264], [13.142, 0.97, 7.245], [0.689, 12.313, 6.446], [2.214, 9.887, 0.724], [7.2, 13.203, 5.559], [12.132, 9.801, 6.887], [3.531, 5.07, 4.23], [1.553, 0.832, 9.915], [7.499, 14.168, 11.263], [4.39, 13.744, 8.328], [11.211, 8.709, 1.934], [2.053, 3.779, 7.314], [13.572, 1.113, 13.91], [10.86, 3.729, 8.806], [7.821, 7.779, 1.591], [9.162, 10.279, 13.293], [11.073, 13.114, 4.74], [5.517, 10.218, 13.862], [4.615, 10.658, 6.282], [4.531, 5.686, 0.844], [9.778, 6.65, 4.795], [1.249, 6.637, 1.621], [12.843, 5.833, 6.757]], "Si": [[6.793, 0.61, 4.051], [0.398, 6.988, 6.078], [10.518, 6.778, 13.256], [0.136, 2.566, 10.286], [7.386, 11.426, 14.203], [2.785, 5.204, 10.838], [9.746, 14.258, 8.177], [13.571, 13.011, 8.104], [12.354, 2.051, 9.29], [9.585, 8.448, 0.325], [7.625, 5.248, 9.504], [4.669, 11.485, 8.429], [9.261, 1.266, 11.799], [6.154, 13.698, 2.152], [8.316, 8.018, 5.881], [10.967, 0.559, 6.24], [2.4, 5.763, 6.106], [14.121, 3.02, 12.568], [12.395, 4.584, 12.396], [3.738, 11.526, 0.295], [5.167, 8.543, 6.971], [12.313, 13.265, 11.309], [6.7, 8.864, 8.751], [7.65, 13.591, 13.458], [2.458, 5.775, 14.196], [4.36, 6.015, 9.354], [0.161, 13.315, 10.291], [11.819, 5.298, 10.23], [8.694, 1.872, 3.42], [11.845, 13.672, 13.586], [10.884, 0.507, 10.203], [10.184, 1.18, 1.746], [9.383, 8.274, 3.218], [10.454, 3.483, 1.317], [1.666, 11.867, 11.459], [3.325, 7.319, 7.643], [3.371, 6.719, 2.574], [11.836, 14.107, 2.792], [1.892, 3.596, 13.632], [10.306, 4.432, 13.469], [9.721, 0.276, 13.917], [1.086, 4.498, 9.304], [11.738, 11.505, 8.317], [1.178, 8.415, 7.807], [14.027, 2.206, 1.761], [6.036, 0.307, 6.932], [0.106, 10.068, 6.506], [13.607, 6.012, 8.921]], "Te": [[0.217, 8.807, 4.319], [8.3, 3.624, 12.068], [8.634, 10.143, 4.674], [12.743, 4.356, 2.076], [12.462, 12.21, 1.214], [3.761, 3.173, 11.995], [10.319, 2.726, 5.194], [10.106, 7.103, 10.793], [2.864, 10.33, 9.792], [3.91, 12.691, 2.538], [2.195, 2.397, 1.519], [13.053, 6.86, 13.299], [4.083, 9.003, 3.045], [8.2, 4.1, 2.34], [5.001, 1.902, 5.266], [6.171, 7.273, 10.707], [12.021, 10.825, 10.737], [3.19, 13.314, 12.854], [7.775, 1.558, 8.266], [0.43, 10.319, 12.95]]}}, "structure_relaxed_by_dft": {"cubic_cell_side_angstrom": 14.263, "positions_angstrom": {"Se": [[2.289, 6.965, 12.177], [0.004, 8.048, 9.586], [13.821, 1.065, 3.536], [7.527, 11.843, 2.104], [6.689, 10.927, 9.486], [5.638, 4.36, 8.391], [6.37, 7.116, 5.455], [9.54, 11.981, 7.968], [8.883, 8.233, 8.045], [6.058, 0.64, 0.32], [13.126, 1.03, 7.291], [0.776, 12.292, 6.394], [1.985, 9.926, 0.661], [7.256, 13.19, 5.601], [12.158, 9.821, 6.751], [3.558, 5.029, 4.203], [1.547, 0.841, 9.93], [7.529, 14.044, 11.335], [4.428, 13.707, 8.339], [11.033, 8.99, 1.716], [2.019, 3.731, 7.275], [13.273, 1.362, 13.91], [10.867, 3.702, 8.832], [7.699, 7.813, 1.684], [8.687, 10.037, 13.027], [11.16, 13.18, 4.786], [5.218, 10.261, 13.752], [4.658, 10.633, 6.248], [4.597, 5.791, 0.838], [9.913, 6.727, 4.663], [1.278, 6.618, 1.595], [12.819, 5.806, 6.712]], "Si": [[6.784, 0.543, 4.023], [0.406, 6.961, 5.992], [10.43, 6.737, 13.274], [0.136, 2.573, 10.348], [7.144, 11.357, 14.144], [2.776, 5.211, 10.745], [9.783, 14.242, 8.257], [13.597, 12.994, 8.049], [12.335, 2.014, 9.366], [9.348, 8.427, 0.247], [7.619, 5.167, 9.48], [4.721, 11.451, 8.398], [9.355, 1.085, 11.917], [5.996, 13.588, 2.19], [8.426, 8.022, 5.817], [10.943, 0.627, 6.295], [2.396, 5.705, 6.044], [14.154, 3.091, 12.635], [12.474, 4.698, 12.423], [3.504, 11.58, 0.309], [5.23, 8.5, 6.866], [12.32, 13.154, 11.495], [6.746, 8.795, 8.684], [7.608, 13.545, 13.553], [2.528, 5.792, 14.149], [4.346, 6.029, 9.249], [0.106, 13.305, 10.266], [11.817, 5.291, 10.246], [8.7, 1.775, 3.373], [11.308, 12.413, 13.588], [10.948, 0.411, 10.288], [10.243, 1.127, 1.728], [9.389, 8.381, 3.148], [10.483, 3.438, 1.327], [1.627, 11.873, 11.376], [3.356, 7.303, 7.521], [3.385, 6.746, 2.591], [11.957, 14.192, 2.843], [2.01, 3.619, 13.579], [10.366, 4.381, 13.46], [9.806, 14.226, 13.986], [1.061, 4.469, 9.27], [11.778, 11.491, 8.229], [1.234, 8.417, 7.688], [14.01, 2.343, 1.653], [6.084, 0.318, 6.966], [0.155, 10.062, 6.383], [13.569, 6.001, 8.881]], "Te": [[0.147, 8.734, 4.216], [8.373, 3.465, 12.136], [8.818, 10.209, 4.746], [12.689, 4.483, 2.108], [12.851, 12.387, 1.373], [3.875, 3.243, 11.906], [10.14, 2.748, 5.248], [10.01, 7.016, 10.789], [2.881, 10.324, 9.757], [3.686, 12.724, 2.574], [2.244, 2.398, 1.476], [12.949, 7.026, 13.289], [4.021, 9.014, 3.12], [8.197, 4.022, 2.328], [5.061, 1.895, 5.283], [6.171, 7.218, 10.667], [12.023, 10.765, 10.615], [2.98, 13.383, 12.858], [7.766, 1.523, 8.408], [0.318, 10.337, 12.836]]}}, "run_times": ["melt and quench on a learned NEP in LAMMPS, and an anneal on PET-MAD-S 1.6, 6 runs (100 atoms): 922 to 1,605 s each on 4 vCPUs (AMD EPYC).", "r²SCAN+rVV10 relaxation in VASP, 6 runs (100 atoms): 298 to 776 s each on 16 vCPUs (AMD EPYC, Intel Xeon).", "r²SCAN response to a field in VASP, 4 runs (100 atoms): 1,409 to 2,392 s each on 16 vCPUs (AMD EPYC).", "r²SCAN+rVV10 force constants in VASP, 4 runs (100 atoms): 327 to 518 s each on 16 vCPUs (Intel Xeon).", "r²SCAN+rVV10 elastic constants in VASP, 6 runs (100 atoms): 694 to 1,264 s each on 16 vCPUs (AMD EPYC, Intel Xeon).", "HSE06 levels in VASP, 4 runs (100 atoms): 99 to 231 s each on 16 vCPUs (AMD EPYC, Intel Xeon).", "r²SCAN optical spectrum in VASP, 4 runs (100 atoms): 353 to 601 s each on 16 vCPUs (AMD EPYC)."]}